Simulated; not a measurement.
{"formula": "NbWMo", "space_group": "Fmm2", "property": "plasma frequency and Fermi velocity", "method": {"name": "r²SCAN", "program": "The DFT code and BoltzTraP2 26.3.1", "known_error": "In our tests on 28 metals, its plasma frequencies missed the measured ones by 13% in the median and were mostly too high, most of all in the magnets Fe and FeSn, at 1.7 and 2.6 times the measured."}, "notes": ["BoltzTraP2 interpolated the bands from 711 irreducible k-points. The sums over the Fermi surface are at 300 K, without spin–orbit coupling. The plasma frequency is Drude's, unscreened. All electrons are taken to have one mean free path λ, which isn't calculated. Correlations that make electrons heavier are left out."], "caution": "The crystal's structure or ground state is in some doubt; see the notes after the results.", "values": {"plasma_frequency_eV": 7.38, "rms_fermi_velocity_1e5_m_per_s": 8.47, "resistivity_times_mean_free_path_1e-16_ohm_m2": 7.99, "lowest_plasma_frequency_eV": 7.03, "highest_plasma_frequency_eV": 7.68, "resistivity_times_mean_free_path_along_best_axis_1e-16_ohm_m2": 7.38, "resistivity_times_mean_free_path_along_worst_axis_1e-16_ohm_m2": 9.05}, "structure": {"cell": {"a": 3.196, "b": 4.539, "c": 13.573}, "sites": [["Nb", "4a", 0, 0, 0], ["W", "4a", 0, 0, 0.3298], ["Mo", "4a", 0, 0, 0.6693]], "relaxed_in": "r²SCAN", "starting_structure": "a calculated one from the Materials Project"}, "ground_state": {"method": "r²SCAN", "program": "dft", "energy_above_hull_meV_per_atom": 48, "magnetic_order": "none"}, "notes_on_the_results": {"notes": ["The plasma frequency is 7.68 eV along a, 7.40 along b and 7.03 along c, with a root mean square of 7.38. On their own k-mesh, these sums have 0.48 states per eV and atom at the Fermi level.", "The resistivity times λ is 7.38 × 10⁻¹⁶ Ω m² along a, 7.72 along b and 9.05 along c, with a harmonic mean of 7.99.", "The remaining notes are on the crystal's structure and ground state.", "Another structure of this formula, one from Alexandria in space group I4mm, lies 33 meV per atom below the crystal."]}, "run_times": {"this_property": ["r²SCAN single point with band energies, 3 runs (3 atoms, 945 k-points): from 17 s (bands at 264 k-points) to 26 s (bands at 711 k-points) on 4 vCPUs (AMD EPYC), summing to 62 s.", "BoltzTraP2, band interpolation and Boltzmann transport, 2 runs (3 atoms, 5 bands): 15 s (264 irreducible k-points) and 17 s (711 irreducible k-points) on 4 vCPUs (AMD EPYC).", "Together these used 6.3 vCPU-minutes."]}}